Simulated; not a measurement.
{"formula": "Bi2Ti2O7", "space_group": "Fd-3m", "property": "electric field gradients and quadrupole couplings", "method": {"name": "r²SCAN", "program": "dft", "known_error": "In our tests on 74 crystals, 83 quadrupole couplings of various elements lay typically 10% from the measured ones, and within 25% four times in five, though small ones can be far off."}, "notes": ["The gradients are for atoms at rest. Vzz is the tensor's principal value of largest size. A coupling is the size of eQVzz/h, for the isotope's tabulated quadrupole moment Q (Stone, IAEA, INDC(NDS)-0833, 2021, and for Bi arXiv:2503.19488). A site's number counts its element's sites in the structure's order. The gradients are calculated with harder PAW data than usual, which can change the gradients at elements other than Bi by about a tenth.", "Spin–orbit coupling is left out, which can move the gradients at and beside Bi. In our tests it moved some heavy elements' by next to nothing, and Bi's in Bi₂Se₃ by over half.", "The remaining notes are on the crystal's structure and ground state.", "With spin–orbit coupling a gap in r²SCAN is usually too narrow, so it needn't be nearer the real one than the gap without."], "values": {"sites": {"Bi": {"Vzz_1e21_V_per_m2": -29.2, "asymmetry": 0.0, "Vzz_axis": "along ⟨111⟩ (towards a neighbouring O)", "isotope": "209Bi", "quadrupole_coupling_size_MHz": 298, "highest_NQR_line_MHz": 49.6}, "Ti": {"Vzz_1e21_V_per_m2": 2.7, "asymmetry": 0.0, "isotope": "49Ti", "quadrupole_coupling_size_MHz": 16.1, "highest_NQR_line_MHz": 3.46}, "O1": {"Vzz_1e21_V_per_m2": 0.0}, "O2": {"Vzz_1e21_V_per_m2": 1.3, "asymmetry": 0.36, "isotope": "17O", "quadrupole_coupling_size_MHz": 0.803, "highest_NQR_line_MHz": 0.235}}}, "structure": {"origin_choice": 2, "cell": {"a": 10.322}, "sites": [["Bi", "16c", 0, 0, 0], ["Ti", "16d", 0.5, 0.5, 0.5], ["O", "8a", 0.125, 0.125, 0.125], ["O", "48f", 0.4264, 0.125, 0.125]], "relaxed_in": "r²SCAN", "starting_structure": "a calculated one from the Materials Project"}, "ground_state": {"method": "r²SCAN", "program": "dft", "energy_above_hull_meV_per_atom": 56, "magnetic_order": "none"}, "notes_on_the_results": {"notes": ["Among the atoms of Bi, Vzz lies along 4 different directions.", "By Löwdin's projections, Bi's p orbital along the axis of Vzz holds 0.52 electrons, and the two across it 0.50 each on average. These counts move charge from anions to cations, so they compare only between sites with like neighbours, and to about 0.03 electron. In our tests an imbalance of under 0.2 electron followed the gradient poorly.", "The remaining notes are on the crystal's structure and ground state.", "Another structure of this formula, one from the Materials Project in space group Pna2_1, lies 38 meV per atom below the crystal.", "Without spin–orbit coupling, a wide gap in r²SCAN of an oxide of Bi is typically within about 10% of the measured edge of absorption."]}, "run_times": {"this_property": ["r²SCAN single point with electric field gradients (22 atoms, 5×5×5 k-mesh, 800 eV cutoff): 19 s on 4 vCPUs (AMD EPYC).", "r²SCAN single point (22 atoms, 5×5×5 k-mesh): 12 s on 4 vCPUs (AMD EPYC).", "Together these used 2.1 vCPU-minutes."]}}